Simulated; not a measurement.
{"series": "Capture at the levels of Ge_Zn in zinc-blende ZnSe", "what_changes": "the charge", "about": "These values are gathered from the members' own records, and the series may have further members that aren't given here. A pair of members is compared in the methods that have both. The methods disagree on it if two put it in opposite orders, each by more than any stated margin, and it's otherwise too close to tell if one is within that margin. Signs are counted likewise. A percentage is null where the mean size is within the margin. Agreement between methods doesn't show that they're right.", "quantities": [{"quantity": "the level above the valence band, in eV", "methods_and_checks": ["DFT, in supercells of 120 to 224 sites, with the screened hybrid HSE06, r²SCAN with 1/ε∞ of exact exchange (DD-r²SCAN), the middle-range hybrid HISS and plain r²SCAN. Each has its own band edges and its own curves, along the line between the two charges' minima. A small v is a vacancy. HSE06's levels passed their lab check, missing 55 measured ones, mostly in Si, Ge and GaN, by 0.13 eV on average (10% of the gap), while HISS's and r²SCAN's failed it. HSE06's differences within a host missed by 0.14 eV, nearly their own mean size, its only three in oxides were about 0.4 eV too shallow, and no gate oxide or silicon nitride was checked."], "members": [{"member": "(+2/+1)", "HSE06": 1.13, "DD-r²SCAN": 1.24, "HISS": 1.42, "r²SCAN": 0.66}, {"member": "(+1/0)", "HSE06": 1.3, "DD-r²SCAN": 1.46, "HISS": 1.53}]}, {"quantity": "the mean of the two charges' relaxation energies, in eV", "methods_and_checks": ["DFT, in supercells of 120 to 224 sites, with the screened hybrid HSE06, r²SCAN with 1/ε∞ of exact exchange (DD-r²SCAN), the middle-range hybrid HISS and plain r²SCAN. Each has its own band edges and its own curves, along the line between the two charges' minima. A small v is a vacancy. These missed their lab check: 20 in HSE06, mostly in GaN, were too large by 0.17 eV on average (53% of their mean), as an offset and not a factor, though changes within a host were good to 28%."], "members": [{"member": "(+2/+1)", "HSE06": 0.57, "DD-r²SCAN": 0.6, "HISS": 0.65, "r²SCAN": 0.52}, {"member": "(+1/0)", "HSE06": 0.43, "HISS": 0.49, "r²SCAN": 0.39}]}, {"quantity": "the classical barrier to capturing an electron, in eV, where the level is in the gap and the curves give one under 2.5", "methods_and_checks": ["DFT, in supercells of 120 to 224 sites, with the screened hybrid HSE06, r²SCAN with 1/ε∞ of exact exchange (DD-r²SCAN), the middle-range hybrid HISS and plain r²SCAN. Each has its own band edges and its own curves, along the line between the two charges' minima. A small v is a vacancy. These missed their lab check: half of 16 in HSE06 were 0.12 to 2.3 eV where the measured activation energy is under 0.09, so a high one doesn't show that the real capture is slow."], "members": [{"member": "(+2/+1)", "note": "HSE06's, DD-r²SCAN's, HISS's and r²SCAN's rest on an extended curve."}, {"member": "(+1/0)", "note": "HSE06's, DD-r²SCAN's and HISS's rest on an extended curve."}]}, {"quantity": "the classical barrier to capturing a hole, in eV, where the level is in the gap and the curves give one under 2.5", "methods_and_checks": ["DFT, in supercells of 120 to 224 sites, with the screened hybrid HSE06, r²SCAN with 1/ε∞ of exact exchange (DD-r²SCAN), the middle-range hybrid HISS and plain r²SCAN. Each has its own band edges and its own curves, along the line between the two charges' minima. A small v is a vacancy. These missed their lab check: half of 16 in HSE06 were 0.12 to 2.3 eV where the measured activation energy is under 0.09, so a high one doesn't show that the real capture is slow."], "members": [{"member": "(+2/+1)", "r²SCAN": 0.02}, {"member": "(+1/0)"}]}]}